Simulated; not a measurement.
{"formula": "LiBSe3", "space_group": "P-1", "property": "refractive index and optical absorption", "method": {"name": "r²SCAN by independent particles, moved to HSE06's gap, without excitons, local fields, phonons or spin–orbit coupling", "program": "dft", "known_error": "In our tests on 54 crystals with direct gaps over 1.2 eV, it missed the refractive index measured below the gap by 3% on average, while Abbe numbers were about a quarter too high, and absorption near the edge was often only half the measured."}, "notes": ["The onsets share the error of HSE06's gap. In our tests on 150 semiconductors to which it gave 1 to 4 eV, HSE06 missed the measured gap by 0.3 eV on average, and was up to about 1 eV too narrow in ionic ones.", "Coordinates of k are in the reciprocal axes of the conventional cell.", "The remaining notes are on the crystal's structure and ground state.", "The gap in r²SCAN is typically 20 to 30% too narrow, by our tests."], "structure": {"cell": {"a": 4.84, "b": 6.761, "c": 7.3, "alpha": 100.28, "beta": 92.27, "gamma": 91.89}, "sites": [["Li", "2i", 0.229, 0.3033, 0.4342], ["B", "2i", 0.2268, 0.7567, 0.1737], ["Se", "2i", 0.0082, 0.0162, 0.8387], ["Se", "2i", 0.2632, 0.693, 0.4196], ["Se", "2i", 0.3767, 0.6261, 0.9432]], "relaxed_in": "r²SCAN", "starting_structure": "a calculated one from the Alexandria database"}, "values": {"refractive_index_at_long_wavelengths": 2.32, "electronic_permittivity": 5.4, "refractive_index_at_589_nm": 2.5, "refractive_index_at_589_nm_by_polarisation": {"at 37° from a": 1.92, "at 49° from c": 2.61, "at 41° from c": 2.88}, "birefringence_at_long_wavelengths": 0.765, "birefringence_at_589_nm": 0.961, "abbe_number": null, "onset_of_direct_absorption_at_1_per_μm_eV": 2.97, "onset_above_band_gap_eV": 0.67, "onset_of_direct_absorption_at_10_per_μm_eV": 3.12, "direct_absorption_at_589_nm_per_μm": 0, "efficiency_of_an_ideal_solar_cell_0.5_μm_thick_by_direct_absorption_percent": 4.2}, "ground_state": {"method": "r²SCAN", "program": "dft", "energy_above_hull_meV_per_atom": 54, "magnetic_order": "none"}, "notes_on_the_results": {"notes": ["Every transition is moved up by 0.66 eV, which makes the least direct gap 2.39 eV, as in HSE06. The band gap in HSE06 is 2.30 eV, and without phonons nothing is absorbed between the two.", "The transition across r²SCAN's least direct gap, at the zone-boundary point k = (0.5, 0, −0.5), is forbidden or nearly so: its Kane energy 2|p|²/m is under 0.01 eV. The first transition at that point whose mean Kane energy is 1 eV or more lies 1.82 eV higher.", "Direct absorption that is under 1 per μm, but can still matter in a thick piece, begins at the least direct gap of 2.39 eV.", "Some polarisation reaches 1 per μm at 2.93 eV, and at 3.22 eV all of them do, a spread of 0.29 eV. The first polarisation lies at 54° from b and the last at 35° from a, 88° apart.", "Up to 9 eV, the mean ε₂, smoothed by 0.1 eV, has 5 peaks, of which the lowest in energy and the most prominent are 4.8 at 3.4 eV, 7.0 at 4.3 eV, 7.3 at 5.0 eV and 5.2 at 6.1 eV.", "The mean index rises by 0.1792 from 656 to 486 nm, for an Abbe number of 8.4, which doesn't count, since the crystal absorbs at or near those wavelengths.", "Sunlight (AM1.5G) offers 9.0 mA/cm² above the band gap of 2.30 eV, of which a film 500 nm thick on a mirror, with no reflection at its front, absorbs 2.3 by direct transitions. With only the radiative loss of a perfect absorber with that gap, a film's efficiency would be 4.2%."]}, "run_times": {"this_property": ["HSE06 single point with band energies (10 atoms, 48 k-points, bands at 7 k-points): 29 s on 16 vCPUs (Intel Xeon).", "r²SCAN single point with independent-particle optics (10 atoms, 72 k-points, 36-point k-mesh for the optics, 98 bands, k·p interpolation between the k-points): 86 s on 4 vCPUs (Intel Xeon).", "r²SCAN single point with independent-particle optics (10 atoms, 72 k-points, 1 k-point for the optics, 18 empty bands): 32 s on 4 vCPUs (Intel Xeon).", "Together these used 16 vCPU-minutes."]}}